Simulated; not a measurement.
{"formula": "C8H8FNO", "space_group": "Cc", "property": "Bader charges", "method": {"name": "r²SCAN+rVV10, with Bader's analysis of the density", "program": "our DFT code", "known_error": "In our tests on over 100 crystals, our DFT code's and VASP's mean charges of an element differed by 0.01 e in the median, and by about 0.3 e at most, in perchlorates, where our DFT code's match a calculation with all the electrons."}, "notes": ["Sites are numbered by element in the order of the structure's list, and are given only where an element's atoms differ by 0.05 e or more.", "A Bader charge is not an oxidation state: in a salt it's usually smaller, and in an alloy it also counts how the atoms share the space.", "Our own script averages the atoms' charges, and gives any maximum of the density on a bond between two like atoms of a non-metal or metalloid to those atoms.", "The remaining notes are on the crystal's structure and ground state.", "In a crystal of molecules, the gap in r²SCAN+rVV10 was typically 35 to 45% narrower than by G₀W₀ in our tests."], "values": {"mean_charges_e": {"C": 0.29, "H": 0.13, "O": -1.28, "N": -1.36, "F": -0.7}, "charges_of_unlike_sites_e": {"C1": 1.52, "C2": -0.01, "C3": -0.01, "C4": 0.39, "C5": -0.04, "C6": 0.45, "C7": 0.0, "C8": 0.0, "H1": 0.06, "H2": 0.1, "H3": 0.09, "H4": 0.05, "H5": 0.08, "H6": 0.09, "H7": 0.07, "H8": 0.51}, "mean_basin_volumes_Å3": {"C": 9.9, "H": 6.1, "O": 17.9, "N": 13.4, "F": 16.3}}, "structure": {"cell": {"a": 4.494, "b": 16.937, "c": 9.427, "beta": 94.32}, "sites": [["C", "4a", 0, 0.012, 0], ["C", "4a", 0.07, 0.3821, 0.0729], ["C", "4a", 0.0653, 0.3518, 0.822], ["C", "4a", 0.172, 0.3973, 0.939], ["C", "4a", 0.2113, 0.0678, 0.9356], ["C", "4a", 0.2627, 0.2216, 0.4709], ["C", "4a", 0.3628, 0.1778, 0.5884], ["C", "4a", 0.3599, 0.208, 0.3373], ["H", "4a", 0.1186, 0.1274, 0.9388], ["H", "4a", 0.1516, 0.417, 0.1635], ["H", "4a", 0.1456, 0.3637, 0.7186], ["H", "4a", 0.2524, 0.0527, 0.8265], ["H", "4a", 0.2796, 0.1902, 0.691], ["H", "4a", 0.2752, 0.2429, 0.2468], ["H", "4a", 0.4206, 0.0683, 1.0022], ["H", "4a", 0.4377, 0.4579, 0.8092], ["O", "4a", 0.4386, 0.481, 0.6249], ["N", "4a", 0.3805, 0.4557, 0.9117], ["F", "4a", 0.0607, 0.2797, 0.4866]], "relaxed_in": "r²SCAN+rVV10", "starting_structure": "a measured one from the Crystallography Open Database"}, "ground_state": {"method": "r²SCAN+rVV10", "program": "our DFT code", "energy_above_hull_meV_per_atom": 216, "magnetic_order": "none"}, "run_times": {"this_property": ["Our DFT code, r²SCAN+rVV10 single point with Bader charges (38 atoms, 108 k-points): 28 s on 16 vCPUs (AMD EPYC)."]}}